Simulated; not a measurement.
{"film": "amorphous In–Ga–Zn oxide (In:Ga:Zn = 3:1:2)", "defect": "an oxygen vacancy", "method": "Plane-wave PAW DFT in VASP 6.6.1, with the potentials In_d, Ga_d_GW, Zn, O and H, at 450 eV, in a periodic amorphous cell of about 72 metal atoms, made self-consistent at the one k-point (¼, ¼, ¼). Each run begins with a rough one in PBEsol, which in a charged cell gives a BRMIX warning, as it starts from neutral atoms. Every run is a single point at a structure that r²SCAN relaxed in our DFT code, in a cell that a learned potential had quenched. A defect's structure is a minimum from a search about one site. It needn't be the lowest there, nor its charge the stable one. The cell has one defect for about 100 O, and a uniform background cancels any charge. Its O are matched to the perfect film's by the least movement, which also names any vacant site, and a distance from the defect is from the nearest of that site and its H. r²SCAN and LAK are meta-GGAs, and HSE06 is a screened hybrid. A shift is a core electron's binding energy, as XPS sees it, less its element's mean in the perfect cell. An initial-state shift has no hole, and is that of the depth of r²SCAN's 1s level, for the metals too. A shift with the hole comes from the cost in total energy of taking an electron from one atom's O 1s, In 3d, Ga 2p or Zn 2p shell and out of the cell, while the valence electrons relax, without spin, and the atoms and the other core electrons are held. That cost less the 1s level's depth is set against its mean over eight O, or two atoms of that metal, drawn at random from the perfect cell, and the difference is added to the initial-state shift. A defect's cell is aligned with the perfect one on the levels of the half of the atoms that lie furthest from the defect. The atoms described are any hydroxyl's O, the nearest metal to any H on metal and, where electrons are trapped, the nearby metal or pair of metals whose spheres gain most s electrons in r²SCAN. Beside an H, those must also match the metals that hold the electrons in our DFT code. If that leaves no O or no metal, the most changed one is added, which is that within 4 Å whose 1s level the defect moves most, up or down. In, Ga and Zn count as bonded to O within 2.65, 2.35 and 2.5 Å, and to H within 2.45, 2.2 and 2.25, and H to O within 1.3.", "film's_making": "The film is modelled by 7 cubic, periodic and stoichiometric cells of 168 atoms, with no surface and no hydrogen of their own. A learned potential cooled each from a melt, at 10 K/ps from 1,900 to 700 K, at no pressure. 1 more of this film's cells was dropped for beginning to crystallise. r²SCAN relaxed the cells to zero pressure, though a cube keeps a shear stress of about 1 GPa, and aged them: it put a vacancy (neutral, and +2) or a proton at each O, or a hydride beside each metal atom, relaxed, undid that and relaxed again, and kept any form that was over 0.04 eV lower with no O–O or metal–metal bond. A wider search can still find lower ones. A sputtered or ALD film isn't made so, and its structure may differ.", "known_errors": "An initial-state shift can have the wrong sign beside a defect: in our first 450 or so defects, r²SCAN's hole added 0.4 to 1.0 eV at a hydroxyl, and took 0.3 to 1.0 eV from a metal with trapped electrons, 0.2 ± 0.1 from a hydride's metal and 0.1 ± 0.2 from an O beside a vacancy. Beside a charged defect that was alone, with no free carriers, the shifts would be roughly 0.2 eV higher for each positive charge and lower for each negative one, which can be 100% of them, and that isn't added. The few drawn atoms leave the zero of the shifts with a hole unsure by about 0.04 eV, or 8% of a shift of 0.5 eV. In five defects' cells, a cutoff of 600 eV or four k-points moved r²SCAN's shifts by at most 0.01 eV, or 2% of their mean size. Between gases, such shifts were within about 5% of those of PySCF with all electrons, though each metal had only two or three gases. No larger cell was tried, and no second code has repeated a film.", "lab_check": "Against hydroxyls' measured O 1s shifts in eight crystalline hydroxides and oxyhydroxides, r²SCAN's were 14% (0.16 eV) off on average, mostly too small, which passes our bar of 25%. LAK's and HSE06's were 12% off. In amorphous InGaZnO₄, ZnGa₂O₄ and ZnAl₂O₄, seven separations of O 1s from a metal's line, less the same in that metal's own oxide, were 92% (0.23 eV) off in r²SCAN, which misses that bar, though the sources themselves scatter by 0.1 to 0.3 eV. The shifts of metal–metal bonds in GaSe and InSe had the right sign and were 33% too small, but are too few for a test. No shift at a vacancy or a hydride was checked.", "series": "XPS shifts: oxygen vacancies in amorphous In–Ga–Zn oxide (In:Ga:Zn = 3:1:2)", "cell": {"name": "cell 3, site 78", "atoms_with_no_defect": "In36 Ga12 Zn24 O96", "side_Å": 13.04, "film's_density_g/cm³": 6.19}, "charge": "0", "metals_about_the_vacant_site_in_the_perfect_film": "In2GaZn", "atoms_within_4_Å_of_the_defect_or_described_below,_by_their_numbers_in_this_cell,_xyz_in_Å": "the vacant site: 0.00 0.00 0.00; Ga 41: 1.46 -0.08 -0.03; In 32: -1.12 1.47 -0.58; Zn 53: -0.43 -0.70 1.87; O 109: 1.16 -1.82 0.62; In 7: -0.64 -2.46 -0.55; O 87: -1.89 -1.61 0.89; O 98: 0.08 1.06 2.64; O 127: 0.59 2.16 -1.81; O 103: 2.43 0.88 1.35; Ga 46: 1.14 2.35 1.55; O 86: -2.56 1.31 1.06; O 141: -2.60 -0.11 -1.63; O 130: 2.81 0.02 -1.36; O 90: 0.37 -2.08 -2.30; O 145: -0.36 3.16 0.66; Zn 63: -3.54 -0.31 0.16; Zn 49: -1.70 1.95 2.71; Zn 65: 1.92 -1.22 -3.00; O 121: 0.00 -1.64 3.55; O 73: 2.27 3.21 0.07; Zn 58: 3.29 1.96 -1.00; O 115: -2.15 2.72 -1.98", "about_this_form": ["In r²SCAN this form's highest filled level lies 0.3 to 0.7 eV under the conduction edge. ", "The perfect film here is a lower form of the cell, to which the search for this defect led, though the drawn atoms are the first form's."], "atoms": [{"line": "O 1s of atom 109", "is": "the most changed O within 4 Å", "neighbours_(and_how_many_O_each_metal_has)": "Ga at 1.88 Å (3 O), Zn at 1.96 Å (4 O), In at 2.24 Å (5 O), Zn at 2.31 Å (4 O)", "from_the_defect_Å": 2.24, "in_the_perfect_film": "Ga at 1.81 Å (4 O), Zn at 1.87 Å (4 O), In at 2.27 Å (6 O)", "moved_from_there_Å": 0.38, "initial-state_shift_in_r²SCAN_eV": 0.32, "of_which_the_change_from_the_perfect_film_eV": 0.57, "shift_with_the_hole_eV": {"r²SCAN": 0.03, "LAK": 0.0, "HSE06": -0.01}}, {"line": "Ga 2p of atom 41", "is": "a metal with a share of the trapped electrons", "neighbours": "O at 1.88, 1.89 and 1.94 Å; nearest metal Zn at 2.75 Å", "from_the_defect_Å": 1.46, "in_the_perfect_film": "O at 1.81, 1.85, 1.86 and 1.87 Å; nearest metal Zn at 2.95 Å", "moved_from_there_Å": 0.45, "s_electrons_gained_in_r²SCAN": 0.1, "initial-state_shift_in_r²SCAN_eV": 0.3, "of_which_the_change_from_the_perfect_film_eV": 0.38, "shift_with_the_hole_eV": {"r²SCAN": -0.49, "LAK": -0.5, "HSE06": -0.55}}, {"line": "In 3d of atom 32", "is": "a metal with a share of the trapped electrons", "neighbours": "O at 2.14, 2.18, 2.22, 2.23 and 2.40 Å; nearest metal Ga at 3.06 Å", "from_the_defect_Å": 1.94, "in_the_perfect_film": "O at 2.11, 2.13, 2.18, 2.20, 2.21 and 2.36 Å; nearest metal Zn at 3.10 Å", "moved_from_there_Å": 0.2, "s_electrons_gained_in_r²SCAN": 0.05, "initial-state_shift_in_r²SCAN_eV": 0.07, "of_which_the_change_from_the_perfect_film_eV": 0.41, "shift_with_the_hole_eV": {"r²SCAN": -0.48, "LAK": -0.5, "HSE06": -0.57}}], "other_atoms_within_4_Å": {"columns": "the atom (and its neighbours), its distance from the defect in Å, its initial-state shift in r²SCAN, and the change in that from the perfect film, in eV", "rows": ["Zn 53 (4 O) 2.05 0.70 0.39", "In 7 (5 O, was 6 O) 2.60 0.14 0.08", "O 87 (In2Zn2) 2.63 0.37 0.26", "O 98 (GaZn3) 2.84 -0.11 0.11", "O 127 (In3) 2.88 -0.24 0.11", "O 103 (Ga3) 2.92 0.22 -0.12", "Ga 46 (5 O) 3.03 0.13 -0.03", "O 86 (InZn3) 3.06 -0.27 -0.04", "O 141 (In2Zn2) 3.07 0.23 0.04", "O 130 (GaZn3) 3.12 0.68 0.01", "O 90 (In2Zn) 3.13 -0.35 0.09", "O 145 (In3Ga) 3.25 -0.22 -0.01", "Zn 63 (5 O) 3.56 -0.09 -0.03", "Zn 49 (4 O) 3.75 -0.13 -0.05", "Zn 65 (4 O, was 5 O) 3.76 0.04 -0.08", "O 121 (InGaZn2) 3.91 0.43 0.06", "O 73 (In2GaZn) 3.93 -0.41 -0.13", "Zn 58 (4 O) 3.96 -0.14 0.04", "O 115 (In3) 3.99 -0.71 -0.08"]}, "initial-state_shifts_in_r²SCAN_of_the_cell's_95_O": {"mean_change_from_the_perfect_film_of_the_13_within_4_Å_eV": 0.07, "greatest_eV": {"here": 1.11, "at_the_same_sites_in_the_perfect_film": 0.99}, "number_over_+0.8_eV": {"here": 2, "at_the_same_sites_in_the_perfect_film": 2}}, "mean_seconds_for_one_hole_on_16_vCPUs,_with_the_last_two_starting_from_r²SCAN's_orbitals": {"the start in PBEsol": 232, "r²SCAN": 386, "LAK": 570, "HSE06": 2736}, "run_times": ["r²SCAN ground state, with core levels and field gradients, in VASP, 2 runs (167 to 168 atoms): 439 to 640 s each on 16 vCPUs (AMD EPYC).", "single points with a core hole in r²SCAN, then LAK, then HSE06, in VASP, 3 runs (167 atoms): 3,407 to 4,473 s each on 16 vCPUs (AMD EPYC).", "LAK ground state, with core levels and field gradients, in VASP (167 atoms): 1,142 s on 16 vCPUs (Intel Xeon).", "HSE06 ground state, with core levels and field gradients, in VASP (167 atoms): 3,144 s on 16 vCPUs (AMD EPYC)."]}